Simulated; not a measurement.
{"formula": "Ba3Fe3N5", "space_group": "P-1", "property": "Bader charges", "method": {"name": "r²SCAN, with Bader's analysis of the density", "program": "our DFT code", "known_error": "In our tests on over 100 crystals, our DFT code's and VASP's mean charges of an element differed by 0.01 e in the median, and by about 0.3 e at most, in perchlorates, where our DFT code's match a calculation with all the electrons."}, "notes": ["Sites are numbered by element in the order of the structure's list, and are given only where an element's atoms differ by 0.05 e or more.", "A Bader charge is not an oxidation state: in a salt it's usually smaller, and in an alloy it also counts how the atoms share the space.", "Our own script averages the atoms' charges, and gives any maximum of the density on a bond between two like atoms of a non-metal or metalloid to those atoms.", "Electrons between the atoms, as in an electride, count as an atom's unless the density has a maximum there.", "The remaining notes are on the crystal's structure and ground state.", "r²SCAN can give a metal moments that are too large, or that the real one lacks, and can choose the wrong order."], "caution": "The crystal's structure or ground state is in some doubt; see the notes after the results.", "structure": {"cell": {"a": 5.891, "b": 7.946, "c": 8.96, "alpha": 105.01, "beta": 105.19, "gamma": 102.65}, "sites": [["Ba", "2i", 0.172, 0.3673, 0.3836], ["Ba", "2i", 0.2118, 0.2268, 0.7368], ["Ba", "2i", 0.2627, 0.9256, 0.1191], ["Fe", "2i", 0.1819, 0.4829, 0.0901], ["Fe", "2i", 0.4004, 0.8367, 0.4866], ["Fe", "2i", 0.4125, 0.6727, 0.8289], ["N", "2i", 0.1758, 0.5722, 0.9127], ["N", "2i", 0.2506, 0.2544, 0.0605], ["N", "2i", 0.2708, 0.0207, 0.438], ["N", "2i", 0.3449, 0.6583, 0.2952], ["N", "2i", 0.3346, 0.7328, 0.6433]], "relaxed_in": "r²SCAN", "starting_structure": "a calculated one from the Materials Project"}, "values": {"mean_charges_e": {"Ba": 1.36, "Fe": 1.12, "N": -1.49}, "charges_of_unlike_sites_e": {"Fe1": 1.21, "Fe2": 1.25, "Fe3": 0.88, "N1": -1.49, "N2": -1.56, "N3": -1.41, "N4": -1.45, "N5": -1.52}, "mean_basin_volumes_Å3": {"Ba": 25.2, "Fe": 11.1, "N": 15.5}}, "ground_state": {"method": "r²SCAN", "program": "our DFT code", "energy_above_hull_meV_per_atom": 15, "magnetic_order": "antiferromagnetic"}, "notes_on_the_results": {"notes": ["The remaining notes are on the crystal's structure and ground state.", "The ground state's bands, in r²SCAN, touch or overlap only slightly, and that functional can close a real gap."]}, "run_times": {"this_property": ["Our DFT code, r²SCAN single point with Bader charges (44 atoms, 140 k-points, spin-polarised): 5.1 min on 16 vCPUs (AMD EPYC)."]}}